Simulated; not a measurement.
{"formula": "Zr3Zn3O", "space_group": "Fd-3m", "property": "orbital make-up of the electronic states", "method": {"name": "r²SCAN, with Löwdin's projections of the states", "program": "our DFT code", "known_error": "In our tests on 61 crystals, our DFT code and VASP agreed within 0.05 eV on a centre and 1 point on a share nine times in ten, but another choice of orbitals often changes a share by 10 to 60% of itself, and typically moves a centre by 0.1 eV, or by 0.3 for an early metal's d and 0.7 for a metal's p."}, "notes": ["Our DFT code projects the states on free atoms' orbitals, made orthogonal by Löwdin's method, and our own script averages over energy, so counts and shares are approximate.", "A shell's centre is the mean energy of the middle 80% of its filled states, over all its element's atoms, and its marks are the means around their 10% and 90% points. Its count includes its share of the bonds, so a formally empty shell has one too.", "What a shell has below the lowest energy that is counted, as in the 2s bands of N, O and F, is left out, so its count can be short.", "In our tests against measurement (in arXiv:1505.05245 and arXiv:2007.11150), r²SCAN put the d states of Zn and Cd 1.6 to 3.2 eV too high.", "Energies are from the Fermi level, and states are counted down to −12 eV, or −17 for Zn 3d. A shell may have gaps between its marks, so its centre is a mean and needn't be a level. Weight in a distant band can pull a mark far out, and the centre too.", "Densities of states are of both spins, and are converged to about 5%, except beside narrow peaks and in dips. Those at the Fermi level are averaged over about 0.1 eV, so beside a steep edge they take in its tail.", "The rest of the states lies in shells that aren't named, such as most elements' outer s, or in no orbital, as between the atoms. Most metals' empty p shells aren't projected on, so their neighbours' counts and shares take in part of that weight."], "caution": "The crystal's structure or ground state is in some doubt; see the notes after the results.", "values": {"filled_shells": {"Zr 4d": {"electrons_per_atom": 3.2, "centre_eV": -2.0, "lower_mark_eV": -6.7, "upper_mark_eV": -0.3}, "Zn 3d": {"electrons_per_atom": 9.9, "centre_eV": -7.33, "lower_mark_eV": -7.9, "upper_mark_eV": -6.9}, "O 2p": {"electrons_per_atom": 4.8, "centre_eV": -7.31, "lower_mark_eV": -8.1, "upper_mark_eV": -6.4}}, "states_at_the_fermi_level_per_eV_per_atom": 0.6, "mean_states_per_eV_per_atom_in_ranges_from_the_fermi_level": {"−1.5 to 0 eV": 0.61, "−0.3 to 0 eV": 0.68, "0 to 0.3 eV": 0.7, "0 to 1.5 eV": 0.41}, "shares_at_the_fermi_level_percent": {"Zr 4d": 80, "O 2p": 2, "Zn 3d": 1, "the rest": 17}, "states_at_the_fermi_level_per_eV_per_atom_of_its_element": {"Zr 4d": 1.11, "Zn 3d": 0.018, "O 2p": 0.071}}, "structure": {"origin_choice": 2, "cell": {"a": 12.08}, "sites": [["Zr", "48f", 0.4379, 0.125, 0.125], ["Zn", "16c", 0, 0, 0], ["Zn", "32e", 0.206, 0.206, 0.206], ["O", "16d", 0.5, 0.5, 0.5]], "relaxed_in": "r²SCAN", "starting_structure": "a calculated one from the Alexandria database"}, "ground_state": {"method": "r²SCAN", "program": "our DFT code", "energy_above_hull_meV_per_atom": 14, "magnetic_order": "ferromagnetic", "kind_of_order_is_decided_in_this_method": false}, "notes_on_the_results": {"notes": ["Within 1.5 eV of the Fermi level the density of states, per eV and atom and averaged over about 0.1 eV, is highest (0.89) at −0.30 eV. It stays above half of that from −0.58 to +0.53 eV. Within 1.5 eV of the Fermi level it is lowest (0.16) at +1.35 eV.", "The remaining notes are on the crystal's structure and ground state.", "DFT often gives a metal weak moments that the real one lacks, so this one's may not be real."]}, "run_times": {"this_property": ["Our DFT code, r²SCAN single point with density of states (28 atoms, 5×5×5 k-mesh, 10×10×10 k-mesh for the density of states, spin-polarised): 69 s on 16 vCPUs (AMD EPYC)."]}}